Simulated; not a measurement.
{"formula": "BaAl2Ge2O8", "space_group": "C2/c", "property": "point defect", "of": {"defect": "Si on Al's site", "site": ["Al", "8f", 0.0769, 0.1308, 0.5255]}, "method": {"name": "DD-RSH-CAM supercell at one k-point, with the atoms held where r²SCAN left them after a search in PBEsol, and corrected for its size", "program": "VASP 6.6.1, with our DFT code for the band gap and the permittivities, and pydefect 0.10.1 for the correction", "known_error": "Seventeen donors' levels were 0.19 eV from measured ones on average, but the six deeper than 0.1 eV were 0.4 off and the worst 1.7."}, "notes": ["VASP then ran DD-RSH-CAM on four of the defect's structures and on the perfect cell, with the atoms held. Those are the states that were stable in r²SCAN or might become so, and the hybrid hasn't tested any other charge. The valence-band top is the perfect cell's highest level, moved by r²SCAN's step from its k-point to the true top, and the gap of 8.6 eV is DD-RSH-CAM's by our DFT code. DD-RSH-CAM's share of exact exchange falls from 100% at short range to 37% at long range, which is the inverse of the crystal's electronic permittivity, and is half way between at 0.4 Å.", "Only the nearest neighbours are listed, so longer bonds may be left out.", "In our tests on nine oxides of Zn, Cd or main-group metals, DD-RSH-CAM's gap was always wider than the measured one, by 0.7 eV on average. So this gap may be too wide, and levels may lie nearer one edge or both than is given.", "The remaining notes are on the crystal's structure and ground state.", "A real form can lie above another if it is made at high pressure or temperature. DFT can also misrank two forms, as r²SCAN puts rutile above anatase, and hcp Co above bcc.", "The gap in r²SCAN is typically 20 to 30% too narrow, by our tests."], "caution": "Some of these results are doubtful; see the notes after them.", "values": {"host_band_gap_eV": 8.58, "stable_charges": null, "transition_levels": [{"charges": "+1/-1", "above_valence_band_eV": null, "below_conduction_band_eV": null}]}, "structure": {"cell": {"a": 13.64, "b": 13.405, "c": 8.829, "beta": 100.95}, "sites": [["Ba", "8f", 0.1843, 0.2497, 0.2112], ["Al", "8f", 0.0769, 0.1308, 0.5255], ["Al", "8f", 0.1367, 0.4305, 0.8914], ["Ge", "8f", 0.0769, 0.3677, 0.5228], ["Ge", "8f", 0.1389, 0.0693, 0.8946], ["O", "8f", 0.0518, 0.3742, 0.9916], ["O", "8f", 0.0524, 0.1238, 0.9919], ["O", "8f", 0.1053, 0.2489, 0.4606], ["O", "8f", 0.1226, 0.4408, 0.3889], ["O", "8f", 0.1267, 0.059, 0.3921], ["O", "8f", 0.142, 0.1192, 0.7142], ["O", "8f", 0.1425, 0.3809, 0.7107], ["O", "8f", 0.249, 0.3826, 0.9987]], "relaxed_in": "r²SCAN", "starting_structure": "a measured one from the Crystallography Open Database"}, "ground_state": {"method": "r²SCAN", "program": "our DFT code", "energy_above_hull_meV_per_atom": 8, "magnetic_order": "none"}, "notes_on_the_results": {"notes": ["Charges from +1 to −1 were calculated, in a supercell of 104 atoms whose images lie 12.1 Å apart. There, at one mean-value k-point, away from Γ, VASP relaxed ten defect structures with PBEsol, and then, with r²SCAN, the best at each charge that the defect held. A relaxation stops, often at its first step in the second functional, once it is predicted to gain under 4 meV more in the first or 8 meV in the second, and that gain is counted. One that runs out of steps may have up to 50 meV left. The size correction (after Kumagai and Oba) uses a static permittivity of 6.1 to 9.1 by axis. Of two sites it is on the one that is lowest at a charge of +1, by 0.03 eV in PBEsol. Its other charges were started only there, and on another site its levels may differ.", "As the Fermi level rises through the gap, the defect's charge seems to go from +1 to −1. (+1/−1) isn't settled: at a charge of 0, the study in r²SCAN, with self-interaction taken out, traps its electron, and the hybrid binds it less than that study does, and by under 0.6 eV if at all, on a structure from that study. Whatever that state's energy, the charges +1 and −1 cross 7.84 eV above the valence-band top and 0.74 eV below the conduction-band bottom, so the donor level is at least that deep. The charge of −1 may not be stable at all, since the state at a charge of 0 may lie lower.", "Counting from the valence-band top, the study from r²SCAN's energies, in HSE06's gap of 5.9 eV, has (+1/0) at 4.62 eV; (0/−1) unsettled at 5.86 eV. That puts (+1/0) 1.31 eV below HSE06's conduction-band bottom. That study's energy at a charge of 0 isn't plain r²SCAN's, whose self-interaction tends to spread a carrier. The trapped electron's energy is taken from its orbital, as calculated in the same structure without that carrier. Not all of that study's levels are settled.", "At a charge of +1, it has 4 O at 1.63 Å, where Al had 4 O at 1.75 Å. At a charge of −1, it has 4 O at 1.61 to 1.65 Å, where Al had 4 O at 1.75 Å.", "At a charge of −1, DD-RSH-CAM leaves a force of 1.3 eV/Å, net of any in the perfect cell, on an atom, so that state might gain up to some tenths of an eV by relaxing. With self-interaction taken out, the study in r²SCAN traps an electron 1.31 eV from the conduction-band bottom, at a charge of 0. Methods can differ by half an eV or more on such a carrier, even on one structure.", "These further numbers aren't settled. A state at a charge of 0 isn't counted, since a carrier is bound less than in r²SCAN with its self-interaction taken out. If it is counted, then by DD-RSH-CAM's own states, at +1, 0 and −1, the metastable (+1/0) lies 0.59 eV below the conduction-band bottom.", "The remaining notes are on the crystal's structure and ground state.", "The crystal lies 8 meV per atom above another structure of this formula, one built by analogy with a form of BaAl₂Si₂O₈, in space group P2_1/c."]}, "run_times": {"this_property": ["Our DFT code, r²SCAN DFPT permittivity and Born charges with their ground state (52 atoms, 12 k-points, further k-points of its own for the field's response): 54 s on 16 vCPUs (AMD EPYC).", "Our DFT code, RPA@r²SCAN dielectric matrix at one q-point with its ground state (52 atoms, 1 k-point, 3,306 empty bands, 100 eV screening cutoff): 3.0 min on 16 vCPUs (AMD EPYC).", "Our DFT code, DD-RSH-CAM single point (52 atoms, 8 k-points): 3.6 min on 32 vCPUs (AMD EPYC).", "Our DFT code, r²SCAN single point (52 atoms, 12 k-points): 11 s on 16 vCPUs (AMD EPYC).", "Our DFT code, HSE06 single point (52 atoms, 8 k-points): 2.9 min on 32 vCPUs (AMD EPYC).", "Our DFT code, r²SCAN single point with band energies (52 atoms, 30 k-points, bands at 4 k-points): 19 s on 16 vCPUs (AMD EPYC).", "Our DFT code, r²SCAN DFPT Γ-point phonons, permittivity and Born charges with their ground state (52 atoms, 12 k-points, further k-points of its own for the field's response): 3.9 min on 16 vCPUs (AMD EPYC).", "pydefect, finite-size charge corrections, 19 runs: 2 to 3 s each on 4 vCPUs (Intel Xeon), summing to 40 s.", "Its runs, timed or not, include those on the perfect crystal, and the semilocal search for the defect's structures."]}}